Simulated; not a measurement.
{"formula": "Bi2NiCrO6", "space_group": "P2_1/c", "property": "magnetic ground state among collinear orders", "method": {"name": "r²SCAN+U (U = 2.4 eV on Ni and 1 eV on Cr)", "program": "dft", "known_error": "On oxides and halides with a U in our tests, it told rightly whether a magnet has a net moment or is an antiferromagnet in 158 of 184, missed measured ordered moments by 0.3 μB on average, and gave an order to 10 of 11 that really have none. Its competing phases and elements may have used any of our builds. Put on one zero, their energies agreed within 0.13 meV per atom in nine of ten, but about one magnetic run in fifty ended in another state."}, "notes": ["The moments are spins alone, and a site's is that within a sphere whose radius is about 0.4 of its atom's shortest bond.", "A label such as O1 counts that element's sites, in the structure's order.", "The values with spin–orbit coupling rest on a further run, with no atom moved and the spins started along c. All the others leave it out.", "The polarisation is averaged over about 0.1 eV."], "caution": "Some of these results are doubtful; see the notes after them.", "structure": {"cell": {"a": 5.369, "b": 5.625, "c": 9.36, "beta": 124.59}, "sites": [["Bi", "4e", 0.2382, 0.054, 0.7482], ["Ni", "2a", 0, 0, 0], ["Cr", "2d", 0.5, 0, 0.5], ["O", "4e", 0.1545, 0.1881, 0.4543], ["O", "4e", 0.2658, 0.7078, 0.45], ["O", "4e", 0.357, 0.0341, 0.2564]], "relaxed_in": "r²SCAN+U (U = 2.4 eV on Ni and 1 eV on Cr)", "starting_structure": "a calculated one from the Alexandria database"}, "values": {"magnetic_order": "ferromagnetic", "kind_of_order_is_decided_in_this_method": true, "net_moment_μB_per_formula_unit": 4.0, "magnetisation_T": 0.4, "site_moments_μB": {"Ni": 1.66, "Cr": 2.18, "O1": -0.05, "O2": -0.06, "O3": -0.04}, "spin_polarisation_at_fermi_level_percent": 100, "whole_band_gap_of_the_insulating_spin_eV": 2.96, "with_spin_orbit": {"sizes_of_spin_moments_μB": {"Ni": 1.66, "Cr": 2.18}, "net_spin_moment_μB_per_formula_unit": 3.99}, "without_it_on_the_same_k_points": {"sizes_of_spin_moments_μB": {"Ni": 1.66, "Cr": 2.18}, "net_spin_moment_μB_per_formula_unit": 4.0}, "list_of_orders": [{"order": "parallel spins", "energy_meV_per_magnetic_atom": 0}, {"order": "Cr opposed to Ni (spins opposed in all of the Cr–Ni pairs at 3.85 Å and all at 3.89 Å)", "energy_meV_per_magnetic_atom": 22}, {"order": "spins opposed in none of the Cr–Ni pairs at 3.85 Å and 1/4 at 3.89 Å", "energy_meV_per_magnetic_atom": 31}, {"order": "spins opposed in half of the Cr–Ni pairs at 3.85 Å and none at 3.89 Å", "energy_meV_per_magnetic_atom": 31}]}, "ground_state": {"method": "r²SCAN+U", "program": "dft", "energy_above_hull_meV_per_atom": 53}, "notes_on_the_results": {"notes": ["By their coarse meshes of k-points, the list's energies can be several meV off.", "The pairs that O bridges at over 140° are Cr–O–Ni at 3.85 Å (147°) and 3.89 Å (147 to 148°).", "This is the lowest state found from 20 collinear starts. The list's distances and energies, per Ni or Cr atom, are from rougher runs with fewer k-points, on the structure relaxed from parallel spins. With the two compared states relaxed and with the full k-points, the best other state lies 19.3 meV per Ni or Cr atom higher. The list leaves out further states, from +47 up.", "The electrons with a U may settle in several states, and this is the lowest that a search found in this cell.", "It is a half-metal, with its gap in the minority spin.", "The crystal comes out as a metal with its U, which suits insulators: a U favours moments, and an order of charges or orbitals that would open a gap can be missed."]}}